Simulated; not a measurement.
{"compound": "Ru(C4H6)(CO)3", "formula": "C7H6O3Ru", "g_per_mol": 239.2, "ligands_with_charges_guessed_from_their_bond_lengths": {"C4H6": "C=CC=C, bound by 4 C in the start", "CO": "[C-]#[O+], bound by 1 C in the start"}, "crystal": "This packing is hypothetical. The start is the measured structure of Fe(C4H6)(CO)3 (at 100 K, Reiss, 2010, doi:10.1107/S1600536810039218; COD 2227821), with its Fe replaced by Ru. A real crystal of the compound, if there is one, may pack or join in another way, which would probably make it less volatile. As it's used here, it's in Pnma and is made of molecules, with 4 C7H6O3Ru in a primitive cell.", "method": "Plane-wave PAW DFT in VASP 6.6.1, at 520 eV, without spin–orbit coupling. rev-vdW-DF2 relaxed the crystal, with its cell and in its starting symmetry unless a mode at Γ proved clearly unstable, and the free molecule. r²SCAN-D4, r²SCAN+rVV10 and, in all but the dearest crystals, PBE0-D4 are single points on those structures. The compound is taken to stay this crystal and to evaporate whole: melting, other crystal forms, the loss of a ligand and decomposition weren't calculated, so a value doesn't show that it can be sublimed. Each molecule is in a cube that keeps it over 9 Å from its images, with a dipole correction. The crystal's k-mesh is 3×2×2 for its energies, in a primitive cell of 6.4×11.0×11.4 Å. PBE0's exact exchange is cut off at 7 Å in both phases. No larger or smaller molecule was tried in the vapour. Every method shares rev-vdW-DF2's harmonic vibrations. The crystal has no thermal expansion or disorder, which overstates the entropy of sublimation and the pressure. The gas is ideal, with one conformer and any mirror image. Above its melting point the real pressure is the liquid's, which is lower. The vibrations come from finite differences, of 0.015 Å in the gas and 0.015 Å in the crystal, in a cell of 136 atoms at one k-point, with Phonopy and no dipole–dipole correction. Imaginary modes count as real, and none as under 8 cm⁻¹. By our own approximation, each group that can turn has a weak further spring, so that its entropy tends to a free rotor's and doesn't grow without limit.", "known_errors": ["In a check against measurements, rev-vdW-DF2 met our marks for enthalpies and temperatures, but missed our mark for changes between like compounds. They're mostly halides, carbonyls, cyclopentadienyls and β-diketonates, with no amide or alkoxide. Some vibrations, single points and gases' shapes were redone after its first scores.", "On 69 measured crystals the enthalpy's mean error was 13% in rev-vdW-DF2, 13% in r²SCAN-D4, 19% in r²SCAN+rVV10 and 11% in PBE0-D4, with biases of +8%, +3%, +17% and +3%. Part of that is the measurements', as two of one compound differ by 13% on average, in the 39 that have several. In rev-vdW-DF2 the change between 92 like pairs was off by 14 kJ/mol (81% of its mean size), with the right sign in 40 of the 53 changes of 10 kJ/mol or more.", "On 29, the kelvins at which a measured pressure is reached were off by 8%, 12%, 8% and 12%, in that order of methods, and the pressures by a mean 1.0, 1.6, 1.0 and 1.7 powers of ten. For the 16 metal-organics, hypothetical packings included, log10 of the calculated pressure over the measured one averaged +1.2, +1.9, +0.1 and +2.4, and 9 M(acac)3's entropies of sublimation were 12 to 20% too high, which r²SCAN+rVV10's high enthalpies offset.", "Hypothetical packings were off by 24% in 25 enthalpies and 15% in 6 temperatures, in rev-vdW-DF2. The worst temperature, ZrBr4's, was off by -44%.", "A second DFT program, our DFT code, repeated 44 early crystals' static energies on the same structures. It differed by a mean 1.5% in r²SCAN+rVV10, but was always lower in rev-vdW-DF2: by 4 to 7% for compounds with carbon, and by up to 18% for halides.", "In small crystals, 680 eV (six tested) or finer grids (five) moved the static energies by 0.6% at most. Another 3 Å on the least vacuum and the mesh's least repeat (eleven) moved them by up to 0.3%, or 2% in SbI3. A larger cell for the vibrations moved six crystals' entropies by up to 1.6%, and their lowest optical modes by up to 7%, but in 39 whose first cell had forces of over 0.04 eV/Å it moved the entropy by up to 6%, and in 17 of those a low mode by 10 to 58%. ", "For a random 30 early molecules of over 35 atoms, a longer search of the gas's shapes, from another seed, gained at most 0.6 kJ/mol (0.3% of the static energy). "], "spin": {"net_unpaired_electrons": "0", "about": "No other spin of the crystal's own molecule was calculated."}, "sublimation": [{"change": "Ru(C4H6)(CO)3, crystal → Ru(C4H6)(CO)3, gas", "static_energy_kJ_per_mol": {"rev-vdW-DF2": 72.7, "r²SCAN-D4": 69.0, "r²SCAN+rVV10": 80.0, "PBE0-D4": 65.3, "range": "14.7 kJ/mol, 20% of their mean size"}, "enthalpy_at_298_K_kJ_per_mol": {"rev-vdW-DF2": 67.4, "r²SCAN-D4": 63.6, "r²SCAN+rVV10": 74.6, "PBE0-D4": 59.9, "range": "14.7 kJ/mol, 22% of their mean size"}, "entropy_at_298_K_and_1_bar_J_per_mol_K": 188, "zero_point_change_kJ_per_mol": -2.9}], "vapour_pressure_over_the_crystal": {"°C": [-50, 0, 25, 50], "log10_Pa": {"r²SCAN-D4": [-0.1, 2.7, 3.7, 4.5], "r²SCAN+rVV10": [-2.7, 0.6, 1.8, 2.8], "PBE0-D4": [0.8, 3.4, 4.3, 5.1]}, "K_at_which_it_is_133_Pa_(1_Torr)": {"rev-vdW-DF2": 277, "r²SCAN-D4": 262, "r²SCAN+rVV10": 307, "PBE0-D4": 246, "range": "61 K, 22% of their mean size"}}, "parts_of_the_first_static_energy_kJ_per_mol": {"parting_the_rigid_molecules_in_rev-vdW-DF2": 73.7, "their_relaxing_in_the_gas_in_rev-vdW-DF2": -1.0, "the_D4_term_of_r²SCAN-D4": 39.9, "the_D4_term_of_PBE0-D4": 69.2}, "in_rev-vdW-DF2": {"mean_bonds_Å": {"relaxed_crystal": {"Ru–C": 2.088}, "gas": {"Ru–C": 2.088}}, "crystal": {"density_g_per_cm3": 1.978, "short_contacts_between_molecules_Å": {"O···H": 2.42, "O···C": 3.18, "C···H": 2.89, "Ru···C": 4.35}, "lowest_optical_modes_at_Γ_cm-1": "19i 22 25 34 36 39 41 44 45 49 50 51", "space_group": "Pnma", "hall_symbol": "-P 2ac 2n", "cell_Å_and_degrees": [11.443, 11.009, 6.377, 90.0, 90.0, 90.0], "fractional_sites": "Ru 0.4226 0.2500 0.5966; O 0.6406 0.2500 0.3163; O 0.2821 0.4569 0.3925; C 0.5554 0.2500 0.4157; C 0.3328 0.3769 0.4699; C 0.5054 0.3753 0.8273; C 0.4086 0.3145 0.9244; H 0.4976 0.4731 0.8027; H 0.5946 0.3438 0.8555; H 0.3313 0.3639 0.9771"}, "gas": {"Ru(C4H6)(CO)3": {"search": "The learned potential OrbMol-v2 relaxed 24 shaken starts, with any groups turned, and no other isomer tried. DFT relaxed the shape that it has in the crystal's start, and the potential's lowest. They ended within 0.3 kJ/mol.", "ligand_atoms_at_bonding_distance": "Ru has 7 C", "dipole_D": 2.83, "symmetry_within_0.3_Å": {"symmetry_number": 1}, "lowest_modes_cm-1": "68 69 73 77 96 99 339 346 371 395 417 438", "structure_Å": "Ru -0.004 0.038 0.007; O 0.777 -1.852 2.305; O 2.286 -0.940 -1.799; O -2.336 -1.556 -1.205; C 0.494 -1.145 1.429; C 1.426 -0.581 -1.107; C -1.435 -0.987 -0.747; C -1.297 1.300 1.310; C -0.366 1.862 -1.219; C 0.003 1.897 1.196; C 0.483 2.187 -0.109; H -1.594 0.927 2.292; H -2.123 1.681 0.707; H 0.065 1.930 -2.219; H -1.431 2.099 -1.173; H 0.666 2.010 2.057; H 1.514 2.522 -0.247"}}}, "run_times": ["r²SCAN single point on a molecule, to choose its spin, in VASP (17 atoms): 65 s on 16 vCPUs (AMD EPYC).", "rev-vdW-DF2 relaxation of a crystal and its cell in VASP (68 atoms): 531 s on 16 vCPUs (Intel Xeon).", "rev-vdW-DF2 force constants of a crystal by finite differences in VASP (136 atoms): 3,019 s on 16 vCPUs (AMD EPYC).", "phonons and free energies from the force constants, in Phonopy (68 atoms): 4 s on 4 vCPUs (AMD EPYC).", "single points on a crystal, up to r²SCAN+rVV10, in VASP (68 atoms): 299 s on 16 vCPUs (Intel Xeon).", "single points on a crystal, up to PBE0, in VASP (68 atoms): 1,840 s on 16 vCPUs (Intel Xeon).", "rev-vdW-DF2 single point on a molecule in its crystal's shape, in VASP (17 atoms): 63 s on 16 vCPUs (AMD EPYC).", "a search of a molecule's shapes, with the learned potential OrbMol-v2 (17 atoms): 36 s on 8 vCPUs (Intel Xeon).", "rev-vdW-DF2 relaxation of a molecule in VASP, 2 runs (17 atoms): 677 to 1,174 s each on 16 vCPUs (AMD EPYC).", "rev-vdW-DF2 force constants of a molecule by finite differences in VASP (17 atoms): 1,936 s on 16 vCPUs (AMD EPYC).", "single points on a molecule, up to r²SCAN+rVV10, in VASP (17 atoms): 259 s on 16 vCPUs (AMD EPYC).", "single points on a molecule, up to PBE0, in VASP (17 atoms): 125 s on 16 vCPUs (AMD EPYC)."]}